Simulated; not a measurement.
{"formula": "CaZrS3", "space_group": "Pnma", "property": "point defect", "of": {"defect": "Ni on Zr's site"}, "method": {"name": "r²SCAN supercell at one k-point, searched from several starting structures in PBEsol, corrected for its size, and set against HSE06's band edges", "program": "VASP 6.6.1, with our DFT code for the band edges and the permittivity, and pydefect 0.10.1 for the correction", "known_error": "Twenty-nine levels of Ti to Cu, nearly all in tetrahedral semiconductors, were 0.2 eV from measured ones on average, but both in gaps of over 3.5 eV were 0.8 too high; formation energies were 0.5 eV off for Schottky and Frenkel pairs, nearly all in halides, and a like calculation of neutral oxygen vacancies was 0.8 eV off."}, "notes": ["Charges from 0 to −4 were calculated, in a supercell of 60 atoms whose images lie 9.6 Å apart. There, at one mean-value k-point, away from Γ, VASP relaxed 27 defect structures with PBEsol, and then, with r²SCAN, the best at each charge that the defect held. A relaxation stops, often at its first step in the second functional, once it is predicted to gain under 4 meV more in the first or 8 meV in the second, and that gain is counted. One that runs out of steps may have up to 50 meV left. The size correction (after Kumagai and Oba) uses a static permittivity of 45 to 46 by axis.", "The remaining notes are on the crystal's structure and ground state.", "The gap in r²SCAN is typically 20 to 30% too narrow, by our tests."], "caution": "Some of these results are doubtful; see the notes after them.", "structure": {"cell": {"a": 7.056, "b": 9.623, "c": 6.556}, "sites": [["Ca", "4c", 0.0921, 0.25, 0.4671], ["Zr", "4a", 0, 0, 0], ["S", "4c", 0.4648, 0.25, 0.6253], ["S", "8d", 0.1904, 0.5635, 0.683]], "relaxed_in": "r²SCAN", "starting_structure": "a calculated one from the Materials Project"}, "values": {"host_band_gap_eV": 2.03, "stable_charges": [0, -1, -2], "further_charges_may_be_stable": true, "transition_levels": [{"charges": "0/-1", "above_valence_band_eV": 0.45, "below_conduction_band_eV": 1.58}, {"charges": "-1/-2", "above_valence_band_eV": 0.56, "below_conduction_band_eV": 1.47}], "formation_energy_with_fermi_level_at_valence_band_top_eV": {"0": 2.52, "-1": 2.97, "-2": 3.53, "-3": 5.79, "-4": 8.27}, "formation_energy_with_fermi_level_in_mid_gap_eV": 1.5, "growth_for_these_energies": {"favours_the_defect": "most", "chemical_potentials_from_elements_at_0_K_eV": {"Ni": -0.74, "Zr": -4.79}, "in_equilibrium_with": ["the phases into which the crystal would decompose, in its place", "solid ZrS₂ from the Materials Project", "solid Ni₃S₄ from the Materials Project", "solid ZrS₃ from the Materials Project"]}, "unpaired_electrons": {"0": 0, "-1": 1, "-2": 2}, "capture_of_a_carrier": {"charge_before": -1, "captures": "electron", "zero_phonon_line_eV": 1.47, "relaxation_energy_eV": 0.43, "mean_phonon_energy_meV": 36, "huang_rhys_factor": 12.0, "classical_barrier_to_nonradiative_capture_eV": 0.62, "emission_peak_if_radiative_eV": 1.04, "emission_width_at_300_K_eV": 0.38}}, "ground_state": {"method": "r²SCAN", "program": "our DFT code", "energy_above_hull_meV_per_atom": 29, "magnetic_order": "none"}, "notes_on_the_results": {"notes": ["Aligned by the mean electrostatic potential, HSE06's valence-band top lies 0.33 eV below r²SCAN's, and its conduction-band bottom 0.15 eV above r²SCAN's, whose gap is 1.55 eV with the supercell's settings. Unless it is said below, a deep level stays put while those edges move, so its depth changes by that edge's shift.", "At a charge of −2, with two unpaired electrons and 78% of the atoms' spin on one Ni, it has 6 S at 2.48 to 2.52 Å, where Zr had 6 S at 2.56 Å. At a charge of −1, with one unpaired electron and 73% of the atoms' spin on one Ni, it has 6 S at 2.39 to 2.54 Å, where Zr had 6 S at 2.56 Å. At a charge of 0, it has 6 S at 2.37 to 2.41 Å, where Zr had 6 S at 2.56 Å.", "At a charge of −4 it or the atoms near it can rearrange, but the best such structure that was found misses being stable by 0.68 eV where it comes nearest: it has 4 S at 2.21 to 2.30 Å, where Zr had 6 S at 2.56 Å (of which 3 S are now 4.35 to 4.55 Å away), and lies 2.4 Å off the site.", "These energies put the crystal 29 meV per atom above its competing phases of other formulas, which is within the functional's error, so it is taken as level with them, which narrows the chemical potentials' range or fixes them.", "At a charge of −1 the defect can capture an electron from the conduction-band bottom, which frees 1.47 eV. The atoms then move, by 1.8 amu^½ Å in mass-weighted distance, and give 0.43 eV to phonons, so the emission peaks at 1.04 eV. Of that relaxation, 0.18 eV is the correction for the cell's size, mostly for the ions' polarisation beyond it. The motion and its forces are only those within the cell. By the forces that set off that motion, the phonons' mean energy is 36 meV, and so the Huang–Rhys factor is 12. That makes the band 0.29 eV wide at half its height in the cold, and 0.38 eV at 300 K. The two states' parabolas cross 0.62 eV up, which is the classical barrier to capture without light. Any error in HSE06's gap passes into these energies. Stiff modes rule the phonons' mean energy, so the Huang–Rhys factor is a lower bound. This isn't the light of a transition within Ni's own d or f shells, which wasn't calculated. In our tests in GaN, this method's emission peaks were 0.15 to 0.9 eV too low.", "Where Ni has a partly filled d or f shell, its levels are less sure, since r²SCAN misplaces such a shell. No run was made at a positive charge, since the search stops where PBEsol shows no level of the defect's own for more holes, so such a state isn't ruled out.", "With the Fermi level less than 0.26 eV below the conduction-band bottom its energy is below zero, so it would form until it had pushed the Fermi level back.", "The charge −1 is stable by only 0.05 eV, which is within this method's error, so it may not be stable at all. Only the nearest neighbours are listed, so longer bonds may be left out."]}, "run_times": {"this_property": ["Our DFT code, r²SCAN single point (20 atoms, 24 k-points): 12 s on 4 vCPUs (AMD EPYC).", "Our DFT code, HSE06 single point with band energies (20 atoms, 24 k-points, bands at 5 k-points): 3.0 min on 16 vCPUs (AMD EPYC).", "Our DFT code, r²SCAN single point with band energies (20 atoms, 54 k-points, bands at 4 k-points): 20 s on 4 vCPUs (AMD EPYC).", "Our DFT code, r²SCAN DFPT Γ-point phonons, permittivity and Born charges with their ground state (20 atoms, 36 k-points, 210-point k-mesh for the density and further k-points of its own for the field's response): 2.6 min on 16 vCPUs (AMD EPYC).", "pydefect, finite-size charge corrections, 29 runs: 2 s each on 4 vCPUs (Intel Xeon), summing to 58 s.", "Its runs, timed or not, include those on the perfect crystal, and any on an element, but not those behind its hull of competing phases."]}}